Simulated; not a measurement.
{"formula": "ScMg3", "space_group": "Pm-3m", "property": "plasma frequency and Fermi velocity", "method": {"name": "r²SCAN", "program": "The DFT code and BoltzTraP2 26.3.1", "known_error": "In our tests on 28 metals, its plasma frequencies missed the measured ones by 13% in the median and were mostly too high, most of all in the magnets Fe and FeSn, at 1.7 and 2.6 times the measured."}, "notes": ["BoltzTraP2 interpolated the bands from 286 irreducible k-points. The sums over the Fermi surface are at 300 K, without spin–orbit coupling. The plasma frequency is Drude's, unscreened. All electrons are taken to have one mean free path λ, which isn't calculated. Correlations that make electrons heavier are left out.", "These are the figures of the magnetic order that is given, and can change much with that order."], "caution": "The crystal's structure or ground state is in some doubt; see the notes after the results.", "values": {"plasma_frequency_eV": 3.61, "rms_fermi_velocity_1e5_m_per_s": 3.23, "resistivity_times_mean_free_path_1e-16_ohm_m2": 14.5}, "structure": {"cell": {"a": 4.507}, "sites": [["Sc", "1a", 0, 0, 0], ["Mg", "3c", 0, 0.5, 0.5]], "relaxed_in": "r²SCAN", "starting_structure": "a calculated one from the Materials Project"}, "ground_state": {"method": "r²SCAN", "program": "dft", "energy_above_hull_meV_per_atom": 0, "magnetic_order": "antiferromagnetic"}, "notes_on_the_results": {"notes": ["On their own k-mesh, these sums have 1.09 states per eV and atom at the Fermi level.", "The remaining notes are on the crystal's structure and ground state.", "Only some starts reach its moments, and DFT often gives such a metal moments that the real one lacks, so this one's may not be real."]}, "run_times": {"this_property": ["r²SCAN single point with band energies, 7 runs (8 atoms, 11×11×11 k-mesh, spin-polarised): from 10 s (bands at 22 k-points) to 26 s (bands at 320 k-points) on 16 vCPUs (AMD EPYC), summing to 1.8 min.", "BoltzTraP2, band interpolation and Boltzmann transport, 4 runs (8 atoms, 12 bands): from 9 s (22 irreducible k-points) to 12 s (56 irreducible k-points) on 4 vCPUs (AMD EPYC), summing to 43 s.", "Together these used 32 vCPU-minutes."]}}